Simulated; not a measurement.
{"formula": "HfTa3Ga2", "space_group": "Fmm2", "property": "electric field gradients and quadrupole couplings", "method": {"name": "r²SCAN", "program": "dft", "known_error": "In our tests on 74 crystals, 83 quadrupole couplings of various elements lay typically 10% from the measured ones, and within 25% four times in five, though small ones can be far off."}, "notes": ["The gradients are for atoms at rest. Vzz is the tensor's principal value of largest size. A coupling is the size of eQVzz/h, for the isotope's tabulated quadrupole moment Q (Stone, IAEA, INDC(NDS)-0833, 2021). A site's number counts its element's sites in the structure's order.", "Spin–orbit coupling is left out, which can move the gradients at and beside Hf and Ta. In our tests it moved some heavy elements' by next to nothing, and Bi's in Bi₂Se₃ by over half."], "caution": "Some of these results are doubtful; see the notes after them.", "values": {"sites": {"Hf": {"Vzz_1e21_V_per_m2": -11.2, "asymmetry": 0.23, "isotope": "177Hf", "quadrupole_coupling_size_MHz": 916, "highest_NQR_line_MHz": 195}, "Ta1": {"Vzz_1e21_V_per_m2": -11.3, "asymmetry": 0.48, "isotope": "181Ta", "quadrupole_coupling_size_MHz": 869, "highest_NQR_line_MHz": 182}, "Ta2": {"Vzz_1e21_V_per_m2": -6.43, "asymmetry": 0.46, "isotope": "181Ta", "quadrupole_coupling_size_MHz": 493, "highest_NQR_line_MHz": 103}, "Ga": {"Vzz_1e21_V_per_m2": 6.5, "asymmetry": 0.04, "Vzz_axis": "along a (towards a neighbouring Ga)", "isotope": "69Ga", "quadrupole_coupling_size_MHz": 26.9, "highest_NQR_line_MHz": 13.4}}}, "structure": {"cell": {"a": 5.136, "b": 9.044, "c": 8.941}, "sites": [["Hf", "4a", 0, 0, 0], ["Ta", "4a", 0, 0, 0.3143], ["Ta", "8c", 0, 0.1541, 0.6539], ["Ga", "8b", 0.25, 0.25, 0.4025]], "relaxed_in": "r²SCAN", "starting_structure": "a calculated one from the Open Quantum Materials Database"}, "ground_state": {"method": "r²SCAN", "program": "dft", "energy_above_hull_meV_per_atom": 21, "magnetic_order": "none"}, "notes_on_the_results": {"notes": ["Among the atoms of Ga, Vzz lies along 2 different directions.", "By Löwdin's projections, Ga's p orbital along the axis of Vzz holds 0.75 electrons, and the two across it 0.97 each on average. These counts move charge from anions to cations, so they compare only between sites with like neighbours, and to about 0.03 electron. In our tests such counts followed large changes of a gradient, but not always those of about 10%.", "At Hf, Ta1 and Ta2, a coarser mesh of k-points may change the gradient by up to a quarter, or by 0.04 × 10²¹ V/m² where it is small."]}, "run_times": {"this_property": ["r²SCAN single point with electric field gradients, 2 runs (6 atoms): 19 s (1,920 k-points) and 36 s (16×16×16 k-mesh) on 16 vCPUs (AMD EPYC).", "r²SCAN single point (6 atoms, 864 k-points): 44 s on 4 vCPUs (AMD EPYC).", "Together these used 18 vCPU-minutes."]}}